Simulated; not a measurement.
{"what": "the O 1s XPS line, atom by atom", "series": ["the O 1s line in this stack, by the atom's bonds and depth, with typical atoms of the commonest and the most unlike bondings", "the core lines of amorphous HfO₂ between electrodes, by the electrode", "the O 1s line of O in each bonding at an interface, from that of the amorphous HfO₂ there, by the stack"], "stack": "amorphous HfO₂ between Ru(0001) electrodes", "model": "The clean cell has 204 atoms and an area of 95 Å², with sides of 9.8 and 9.8 Å. It repeats the electrode and the oxide with no vacuum, so it's a shorted capacitor with two interfaces, whose outer planes of metal are 19.0 Å apart. The electrode is 5 atomic planes of hcp Ru(0001). It has r²SCAN's lattice. The oxide has its exact formula, with no further oxygen for the electrode. So thin a glass lies partly in layers along the electrodes. The learned potential PET-MAD melted the oxide and cooled it over 19 ps to its bulk's density, with springs that kept the electrode whole and the layers from mixing. r²SCAN took the lowest of 2 such stacks, tried 14 local disturbances on it (none of the last round lowered it by over 0.06 eV), and relaxed its atoms and period. It is one model, and a real interface has many structures. A barrier comes from a straight line through the oxide's inner potentials, extended towards the metal, though in a glass they can bend. ", "method": "XPS binding energies by ΔSCF in VASP 6.6.1, with plane waves to 420 eV and PAW potentials, in the meta-GGA r²SCAN, the meta-GGA LAK and the GGA PBEsol, each self-consistent. A binding energy is the total energy with one core electron taken from one atom, less the ground state's, with the atoms held. The valence electrons relax about the hole. The hole is spherical and has no spin, and the other core electrons are frozen, so there are no multiplets, spin–orbit splittings, satellites or widths. The structures were relaxed beforehand in our DFT code's r²SCAN. The runs have the one k-point (¼, ¼, 0), 0.2 eV of Gaussian smearing and no spin. The electron goes to the Fermi level, so the cell stays neutral. The hole's periodic images are removed by this study's own model of a Gaussian charge between grounded plates, with the oxide's calculated optical permittivity. The metal's electrons screen the hole, partly on its own atom, whose gain is counted in the bands within about 1 eV of the Fermi level. Holes are made only in the metal and within about 5.5 Å of it, since in so small a cell a further one and its images can pull the oxide's conduction band down to the Fermi level. The PAW files are Hf_sv_GW, O and Ru_sv. Where mixing didn't settle, a run went on by direct minimisation, and any error from FEXCP is that first try's.", "known_errors": "Against measurements, this study's HSE06 values (r²SCAN's at metals) were off on average by 0.32 eV (28.4%) in 55 shifts of atoms at interfaces or defects (with the right sign in 50 of the 51 of 0.3 eV or more), 0.33 eV (12.1%) in 16 shifts between layers (with the right sign in 16 of the 16 of 0.3 eV or more) and 0.42 eV (42% of a typical shift of 1 eV) in 38 lines counted from another element's or from a metal's Fermi level. Our marks are 25% with nine right signs in ten for each of the first two groups, and 0.5 eV for the third. By those, the first misses. Without GeO₂'s values, whose miss led us to change Ge's PAW file, the first group was 0.29 eV (26.6%) off, and the first misses. 49 more measured values have no calculated one. A measured peak's assignment to a bonding is itself often inferred, and some were measured on another shell, as Ga's and Ge's 3d. Of the shifts in the first two groups, O's 12 were 0.50 eV (32.1%) off. As a test of the frozen core, HSE06's shifts between gas molecules were set against all-electron ΔSCF in PySCF: O 1s was, on average over 15 shifts, 0.02 eV (1%) off. The oxide's binding energies include this model's interface dipole, and are probably too high: against 18 measurements, such stacks' barriers for electrons in our DFT code's HSE06 were 0.8 eV off on average (25%) with oxidised interfaces and 1.3 eV (42%) with stoichiometric ones, mostly too low. In r²SCAN, in two stacks on Ru, a 4 × 4 mesh of k-points lowered the metal's line by 0.12 to 0.13 eV, which can be most of a metal atom's shift, and six of the oxide's by up to 0.06 eV (6% of a shift of 1 eV). In four stacks, twice the area moved eight of the oxide's lines by −0.07 to +0.12 eV. It raised most those whose hole draws part of an electron into the oxide, as happens where the barrier is low. ", "conventions": "A shift is positive where the binding energy is higher, and counts from a layer's mean line in the clean stack: O 1s from that of the amorphous HfO₂. A mean line is that of the layer's regular inner atoms, with their mean initial state and the mean screening of up to three of them. In the oxide they are those 3 to 5.5 Å from the metal, which screens them more than it would a thick film, and so unevenly that this zero is uncertain by a few tenths of an eV. A shift's initial-state part is that of the core's Kohn–Sham level in the ground state, and its final-state part is the rest, which comes from how the hole is screened. Each binding energy is calculated as a difference from the same line in a gas, and put on an absolute scale by the measured O 1s at 539.9 eV in H₂O (as given in Huang, J. Chem. Theory Comput., 20, 7990, 2024). A shift uses no measured value. Bader charges are our DFT code's, in r²SCAN, without the hole. Atoms keep their numbers in the clean stack. A depth counts from the plane that divides two layers, which an interface's own atoms can lie on either side of.", "mean_lines": [{"line": "O 1s", "layer": "amorphous HfO₂", "inner_atoms": 30, "of_which_a_hole_counts_in_the_mean": 3, "shift_eV": "the zero", "O 1s binding energy from the Fermi level, eV": {"r²SCAN": 530.32, "LAK": 530.26, "PBEsol": 530.46}, "standard_deviation_of_their_initial_state_shifts_in_PBEsol_eV": 0.26, "part of the line that is screening by the other layers, in the continuum model, eV": -0.29}], "atoms_with_a_hole": [{"atom": "O114", "place": "1.7 Å into the amorphous HfO₂ from the electrode's outer plane at interface 1", "bonds_angstrom": {"Hf77": 2.045, "Ru65": 2.174, "Ru68": 2.213, "Hf167": 2.245}, "bader_charge": -1.22, "O 1s shift, eV": {"r²SCAN": -0.11, "LAK": -0.17, "PBEsol": 0.02}, "parts_of_PBEsol's_shift_eV": {"initial_state": 0.96, "final_state": -0.94}, "O 1s binding energy from the Fermi level, eV": {"r²SCAN": 530.21, "LAK": 530.09, "PBEsol": 530.48}, "its_gain_of_electrons_with_the_hole_in_r²SCAN": -0.03}, {"atom": "O183", "place": "1.9 Å into the amorphous HfO₂ from the electrode's outer plane at interface 1", "bonds_angstrom": {"Hf77": 1.993, "Hf182": 2.125, "Ru71": 2.297}, "bond_angles_degrees": [78, 118, 153], "bader_charge": -1.25, "O 1s shift, eV": {"r²SCAN": 0.06, "LAK": 0.05, "PBEsol": 0.12}, "parts_of_PBEsol's_shift_eV": {"initial_state": 0.98, "final_state": -0.86}, "O 1s binding energy from the Fermi level, eV": {"r²SCAN": 530.38, "LAK": 530.32, "PBEsol": 530.58}, "its_gain_of_electrons_with_the_hole_in_r²SCAN": -0.01}, {"atom": "O200", "place": "1.9 Å into the amorphous HfO₂ from the electrode's outer plane at interface 1", "bonds_angstrom": {"Hf98": 2.108, "Hf182": 2.127, "Ru74": 2.217, "Hf157": 2.255, "Ru70": 2.423}, "bader_charge": -1.3, "O 1s shift, eV": {"r²SCAN": 0.53, "LAK": 0.48, "PBEsol": 0.58}, "parts_of_PBEsol's_shift_eV": {"initial_state": 1.29, "final_state": -0.71}, "O 1s binding energy from the Fermi level, eV": {"r²SCAN": 530.85, "LAK": 530.74, "PBEsol": 531.04}, "its_gain_of_electrons_with_the_hole_in_r²SCAN": -0.01}, {"atom": "O120", "place": "2.2 Å into the amorphous HfO₂ from the electrode's outer plane at interface 1", "bonds_angstrom": {"Hf182": 2.149, "Ru67": 2.168, "Hf103": 2.195, "Hf167": 2.2}, "bader_charge": -1.32, "O 1s shift, eV": {"r²SCAN": -0.04, "LAK": -0.1, "PBEsol": 0.03}, "parts_of_PBEsol's_shift_eV": {"initial_state": 0.56, "final_state": -0.53}, "O 1s binding energy from the Fermi level, eV": {"r²SCAN": 530.28, "LAK": 530.16, "PBEsol": 530.49}, "its_gain_of_electrons_with_the_hole_in_r²SCAN": -0.02}, {"atom": "O122", "place": "2.4 Å into the amorphous HfO₂ from the electrode's outer plane at interface 1", "bonds_angstrom": {"Hf77": 1.995, "Hf98": 2.028, "Ru69": 2.318}, "bond_angles_degrees": [102, 116, 129], "bader_charge": -1.3, "O 1s shift, eV": {"r²SCAN": -0.18, "LAK": -0.17, "PBEsol": -0.17}, "parts_of_PBEsol's_shift_eV": {"initial_state": 0.27, "final_state": -0.44}, "O 1s binding energy from the Fermi level, eV": {"r²SCAN": 530.14, "LAK": 530.1, "PBEsol": 530.29}, "its_gain_of_electrons_with_the_hole_in_r²SCAN": -0.01}, {"atom": "O162", "place": "5.2 Å into the amorphous HfO₂ from the electrode's outer plane at interface 2", "bonds_angstrom": {"Hf148": 2.039, "Hf102": 2.067, "Hf134": 2.23}, "bond_angles_degrees": [96, 120, 124], "bader_charge": -1.34, "O 1s shift, eV": {"r²SCAN": -0.29, "LAK": -0.28, "PBEsol": -0.29}, "parts_of_PBEsol's_shift_eV": {"initial_state": -0.32, "final_state": 0.03}, "O 1s binding energy from the Fermi level, eV": {"r²SCAN": 530.03, "LAK": 529.99, "PBEsol": 530.18}, "its_gain_of_electrons_with_the_hole_in_r²SCAN": 0.0}, {"atom": "O96", "place": "5.0 Å into the amorphous HfO₂ from the electrode's outer plane at interface 2", "bonds_angstrom": {"Hf181": 2.014, "Hf115": 2.043, "Hf163": 2.141}, "bond_angles_degrees": [105, 107, 144], "bader_charge": -1.33, "O 1s shift, eV": {"r²SCAN": 0.03, "LAK": 0.05, "PBEsol": 0.03}, "parts_of_PBEsol's_shift_eV": {"initial_state": -0.06, "final_state": 0.09}, "O 1s binding energy from the Fermi level, eV": {"r²SCAN": 530.35, "LAK": 530.32, "PBEsol": 530.49}, "its_gain_of_electrons_with_the_hole_in_r²SCAN": 0.0}, {"atom": "O187", "place": "4.9 Å into the amorphous HfO₂ from the electrode's outer plane at interface 2", "bonds_angstrom": {"Hf82": 1.962, "Hf197": 2.027}, "bond_angles_degrees": [112], "bader_charge": -1.27, "O 1s shift, eV": {"r²SCAN": -0.92, "LAK": -0.9, "PBEsol": -0.89}, "parts_of_PBEsol's_shift_eV": {"initial_state": -0.61, "final_state": -0.28}, "O 1s binding energy from the Fermi level, eV": {"r²SCAN": 529.4, "LAK": 529.37, "PBEsol": 529.57}, "its_gain_of_electrons_with_the_hole_in_r²SCAN": 0.0}, {"atom": "O154", "place": "3.3 Å into the amorphous HfO₂ from the electrode's outer plane at interface 2", "bonds_angstrom": {"Hf79": 2.107, "Hf197": 2.139, "Hf82": 2.249, "Hf169": 2.267}, "bader_charge": -1.4, "O 1s shift, eV": {"r²SCAN": 0.12, "LAK": 0.11, "PBEsol": 0.13}, "parts_of_PBEsol's_shift_eV": {"initial_state": 0.24, "final_state": -0.11}, "O 1s binding energy from the Fermi level, eV": {"r²SCAN": 530.44, "LAK": 530.37, "PBEsol": 530.59}, "its_gain_of_electrons_with_the_hole_in_r²SCAN": -0.01}], "agreement_of_the_functionals_on_those_shifts": {"margin": 0.1, "all methods": {"on_each_atom's_sign": {"agree": 5, "disagree": 0, "too_close_to_tell": 4}, "on_each_pair's_order": {"agree": 25, "disagree": 0, "too_close_to_tell": 11}}, "LAK against r²SCAN": {"on_each_atom's_sign": {"agree": 6, "disagree": 0, "too_close_to_tell": 3}, "on_each_pair's_order": {"agree": 28, "disagree": 0, "too_close_to_tell": 8}, "mean_difference": -0.0144, "mean_absolute_difference_as_percent_of_the_mean_size": 11.0, "mean_absolute_difference_in_changes_between_atoms_as_percent_of_their_mean_size": 9.2}, "PBEsol against r²SCAN": {"on_each_atom's_sign": {"agree": 5, "disagree": 0, "too_close_to_tell": 4}, "on_each_pair's_order": {"agree": 26, "disagree": 0, "too_close_to_tell": 10}, "mean_difference": 0.04, "mean_absolute_difference_as_percent_of_the_mean_size": 15.8, "mean_absolute_difference_in_changes_between_atoms_as_percent_of_their_mean_size": 11.4}}, "PBEsol's initial-state shifts of all the O atoms, with no hole": [{"layer": "amorphous HfO₂", "bonded_to": "two Hf", "atoms": 3, "mean_eV": -0.6, "range_eV": [-0.62, -0.57]}, {"layer": "amorphous HfO₂", "bonded_to": "three Hf", "atoms": 39, "mean_eV": -0.08, "range_eV": [-0.59, 0.4]}, {"layer": "amorphous HfO₂", "bonded_to": "four Hf", "atoms": 30, "mean_eV": 0.19, "range_eV": [-0.53, 0.56]}, {"layer": "amorphous HfO₂", "bonded_to": "three Hf and one Ru", "atoms": 5, "mean_eV": 0.61, "range_eV": [0.24, 0.98]}, {"layer": "amorphous HfO₂", "bonded_to": "three Hf and two Ru", "atoms": 1, "mean_eV": 1.29}, {"layer": "amorphous HfO₂", "bonded_to": "two Hf and one Ru", "atoms": 7, "mean_eV": 0.43, "range_eV": [0.25, 0.98]}, {"layer": "amorphous HfO₂", "bonded_to": "two Hf and two Ru", "atoms": 1, "mean_eV": 0.96}], "median minutes for one hole on 32 CPUs, with each functional starting from the last one's orbitals": {"PBEsol": 13.4, "r²SCAN": 12.1, "LAK": 19.1}, "run_times": ["single points of the ground state in VASP, in PBEsol, then r²SCAN, then LAK (204 atoms): 3,371 s on 32 vCPUs (AMD EPYC).", "single points with a core hole in VASP, in PBEsol, then r²SCAN, then LAK, 9 runs (204 atoms): 2,209 to 12,886 s each on 32 vCPUs (AMD EPYC, Intel Xeon)."]}